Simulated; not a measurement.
{"formula": "Ba2GdMoO6", "space_group": "C2/m", "property": "lattice thermal conductivity", "of": {"temperature_K": 600}, "method": {"name": "the phonons' Boltzmann equation with three-phonon, four-phonon and isotope scattering but none by spins, and wave-like tunnelling between branches, on forces from r²SCAN+U", "program": "The DFT code, phono3py 4.13 and FourPhonon 1.3, with our own scripts for the force constants", "known_error": "Our test against measurement left out runs that failed such a check."}, "notes": ["The crystal is taken as perfectly ordered, and any mixing of its elements on one kind of site, as in a solid solution, would usually lower the conductivity, and greatly if their masses differ widely.", "The forces are those of the antiferromagnetic state that was calculated, at 0 K. Heat that the spins carry is left out, and so is their scattering of phonons. That scattering would lower the lattice's part, above all where the spins are disordered. In our test at 300 K, MnF₂, MnO and MnTe, and NiO and Fe₂O₃ with a U, came out at 0.7 to 1.4 times their measured conductivities, but Cr₂O₃ at 3.4 times.", "An element's sites are numbered in the order in which the structure lists them.", "Wavevectors q are in the reciprocal axes of the conventional cell.", "The remaining notes are on the crystal's structure and ground state.", "The gap in r²SCAN+U may be too narrow, but a U on Mo or W can also open a gap in a crystal that is really a metal.", "r²SCAN+U can choose the wrong magnetic order, or give one to a crystal that really has none."], "caution": "Some of these results are doubtful; see the notes after them.", "structure": {"cell": {"a": 8.336, "b": 8.566, "c": 5.948, "beta": 134.45}, "sites": [["Ba", "4g", 0, 0.2516, 0], ["Gd", "2c", 0, 0, 0.5], ["Mo", "2d", 0, 0.5, 0.5], ["O", "4h", 0, 0.2642, 0.5], ["O", "4i", 0.2419, 0, 0.438], ["O", "4i", 0.2963, 0, 0.0289]], "relaxed_in": "r²SCAN+U (U = 2.7 eV on Mo)", "starting_structure": "a calculated one from the Materials Project"}, "values": {"conductivity_W_per_m_K": null}, "ground_state": {"method": "r²SCAN+U", "program": "dft", "energy_above_hull_meV_per_atom": 0, "magnetic_order": "antiferromagnetic"}, "notes_on_the_results": {"notes": ["Those differ slightly, which adds to the error of any difference between the runs, and can by itself fail a check.", "The conductivity isn't settled, since the fitted force constants miss the harmonic forces by 22.5%, where the limit is 5%. That is a failure of the fit, which in a magnet or a metal can come of the electrons changing their state as the atoms move.", "The fitted force constants miss the cubic forces by 33.7%, where the limit is 25%. That is a failure of the fit, which in a magnet or a metal can come of the electrons changing their state as the atoms move. The solution itself came to 1.81 W/(m K), as a mean over directions. That and the figures below may be far off, and count as no values. The force constants were fitted to the forces in 68 randomly displaced supercells, with Born charges found by perturbation theory with PBEsol+U, on the crystal as relaxed in that, with a U of 4.38 eV on Mo.", "By direction, the solution came to 1.86 W/(m K) along a, 1.89 along b and 1.82 along c, and its principal values are 1.65, 1.88 and 1.89. The lowest lies 15° from the normal to a and b.", "The heat capacity is 2.61 MJ/(m³ K). In displacements as large as classical thermal motion's, the cubic forces are 24% of the harmonic ones. The strongest bonds set that figure, which says little of a loosely held atom. Over all the modes, most of which carry little heat, the phonons' widths are on average 7.6% of their frequencies. Four-phonon collisions make 7% of the scattering of those that carry the heat.", "Half of the heat is carried by phonons below 67 cm⁻¹, and nine tenths below 234, in a spectrum that reaches 765. Half is carried by free paths of over 4.4 nm, in modes that hold 1.5% of the heat capacity. Half is carried by phonons that are faster than 2.6 km/s, and half by those that live longer than 2.2 ps. These medians follow whichever modes still carry the heat, so more scattering can raise them.", "By frequency, in steps of 50 cm⁻¹ from zero, the shares of the heat are 37, 22, 23, 7, 2, 1, 2 and 2%, with 5% above 400. By branch, counted from the lowest at each wavevector, the first 6 carry 21, 18, 17, 1, 0 and 1%, and the other 24 together 42%.", "These are the 8 modes with the largest shares of the heat on this mesh of 882 wavevectors, each with its number of equivalent wavevectors, its frequency, speed and lifetime, and their joint share: branch 3 at q = (1/7, 1/7, −1/9), ×4, 47 cm⁻¹, 5.2 km/s, 6.8 ps, 2.6%; branch 3 at q = (0, 1/7, 0), ×2, 34 cm⁻¹, 5.9 km/s, 10 ps, 2.5%; branch 1 at q = (1/7, 0, −1/9), ×2, 19 cm⁻¹, 2.9 km/s, 33 ps, 2.4%; branch 2 at q = (0, 1/7, 0), ×2, 19 cm⁻¹, 3.3 km/s, 30 ps, 2.2%; branch 1 at q = (0, 1/7, 0), ×2, 17 cm⁻¹, 3.0 km/s, 32 ps, 1.9%; branch 3 at q = (1/7, 0, 0), ×2, 42 cm⁻¹, 5.1 km/s, 6.7 ps, 1.8%; branch 3 at q = (1/7, 0, −1/9), ×2, 37 cm⁻¹, 5.5 km/s, 7.1 ps, 1.8%; branch 2 at q = (1/7, 0, −1/9), ×2, 21 cm⁻¹, 3.5 km/s, 14 ps, 1.4%. The modes nearest Γ also stand for the longer waves that the mesh misses, so their shares, and those of the lowest frequencies, depend on the mesh.", "It would be 6% higher without four-phonon scattering, the same with one isotope of each element, and the same by relaxation times, which treat every collision as resisting the flow. Tunnelling between modes gives 28% of it, or 0.50 W/(m K), which is left out of the shares of the heat above. Our own correction for the longest sound waves, which phono3py's mesh samples poorly, gives 8% of the conductivity. In grains of 100 nm, whose walls scatter every phonon, it is 1.63 W/(m K), or 90% as much. That includes 0.50 W/(m K) of tunnelling, which was calculated again with the walls' scattering added to the modes' widths. Of the heat in those grains, tunnelling aside, half is carried below 79 cm⁻¹ and nine tenths below 297, and the lowest three branches carry 50%. With tunnelling, the conductivity within such a grain is 1.70 W/(m K) along a, 1.67 along b and 1.64 along c. Tunnelling isn't calculated again for the mean values without four-phonon scattering and with one isotope of each element, but is held at 0.50 W/(m K).", "By the fitted force constants, the lowest optical mode at Γ is 48 cm⁻¹, with 91% of its kinetic energy on O (51% on O1 and 40% on O2); and the lowest mode of the waves that double the cell, at q = (1/2, 1/2, 1/2), is 68 cm⁻¹, with 65% of its kinetic energy on Ba, 20% on Gd and 15% on O. A mode can be low because its atoms are heavy, so these shares needn't show which atom is held most loosely.", "At 600 K its phonons are strongly damped. Heat then also shifts their frequencies, which is left out, and can change the value by a third or more.", "In its harmonic spectrum, by frozen waves, a mode at Γ or on the zone's boundary is too soft, beside the calculation's noise, to be sure of its frequency or that it's real.", "The remaining notes are on the crystal's structure and ground state.", "The crystal's relaxation began in space group P-1 with 10 atoms in the primitive cell, and ended within 0.03 Å of the higher symmetry of space group C2/m."]}, "run_times": {"this_property": ["Drawing of randomly displaced supercells: 2 s on 4 vCPUs (AMD EPYC).", "r²SCAN+U single point, 71 runs (spin-polarised): from 37 s (60 atoms, 2×2×2 k-mesh) to 8.3 min (100 atoms, 6 k-points) on 16 vCPUs (AMD EPYC), summing to 2.1 h.", "r²SCAN+U single point, 2 runs (80 atoms, 4 k-points, spin-polarised): 3.7 to 6.5 min each on 16 vCPUs (AMD EPYC).", "r²SCAN+U single point (100 atoms, 6 k-points, spin-polarised): 41 min on 32 vCPUs (AMD EPYC).", "r²SCAN+U single point, with its SCF unconverged (100 atoms, 6 k-points, spin-polarised): 19 min on 16 vCPUs (AMD EPYC).", "PBEsol+U single point, 4 runs (20 atoms, spin-polarised): from 13 s (24 k-points, light settings) to 19 s (36 k-points) on 4 vCPUs (AMD EPYC), summing to 66 s.", "PBEsol+U single point (20 atoms, 192 k-points, spin-polarised): 26 s on 16 vCPUs (AMD EPYC).", "PBEsol+U search for the lowest filling of the orbitals, 2 runs (20 atoms, 8 k-points, spin-polarised, light settings): 14 s to 2.6 min each on 4 vCPUs (AMD EPYC).", "PBEsol+U relaxation, 2 runs (20 atoms, spin-polarised): 34 s (150 k-points, 2 steps) and 1.9 min (64 k-points, 18 steps) on 16 vCPUs (AMD EPYC).", "PBEsol+U single point with band energies, 3 runs (20 atoms, 150 k-points, spin-polarised): from 17 s (bands at 36 k-points) to 50 s (bands at 243 k-points) on 16 vCPUs (AMD EPYC), summing to 89 s.", "PBEsol+U DFPT permittivity and Born charges with their ground state (20 atoms, 72 k-points, further k-points of its own for the field's response, spin-polarised): 2.4 min on 16 vCPUs (AMD EPYC).", "phono3py and FourPhonon, phonon Boltzmann transport with three-phonon scattering and randomly sampled four-phonon processes, after a fit of force constants to given forces (10 atoms, 882 three-phonon q-points): 4.9 min on 16 vCPUs (AMD EPYC).", "Together these used 66 vCPU-hours."]}}